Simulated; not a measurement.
{"formula": "ZnPdGaO4", "space_group": "C2/m", "property": "Bader charges", "method": {"name": "r²SCAN, with Bader's analysis of the density", "program": "our DFT code", "known_error": "In our tests on over 100 crystals, our DFT code's and VASP's mean charges of an element differed by 0.01 e in the median, and by about 0.3 e at most, in perchlorates, where our DFT code's match a calculation with all the electrons."}, "notes": ["Sites are numbered by element in the order of the structure's list, and are given only where an element's atoms differ by 0.05 e or more.", "A Bader charge is not an oxidation state: in a salt it's usually smaller, and in an alloy it also counts how the atoms share the space.", "Our own script averages the atoms' charges, and gives any maximum of the density on a bond between two like atoms of a non-metal or metalloid to those atoms.", "Electrons between the atoms, as in an electride, count as an atom's unless the density has a maximum there.", "The remaining notes are on the crystal's structure and ground state.", "Without a U, r²SCAN can turn an insulating oxide or halide with moments into a metal.", "r²SCAN can give a metal moments that are too large, or that the real one lacks, and can choose the wrong order."], "values": {"mean_charges_e": {"Zn": 1.34, "Pd": 1.25, "Ga": 1.98, "O": -1.14}, "charges_of_unlike_sites_e": {"O1": -1.14, "O2": -1.07, "O3": -1.18}, "mean_basin_volumes_Å3": {"Zn": 11.1, "Pd": 12.0, "Ga": 7.0, "O": 11.7}}, "structure": {"cell": {"a": 10.256, "b": 6.074, "c": 6.03, "beta": 125.04}, "sites": [["Zn", "4i", 0.3789, 0, 0.6223], ["Pd", "4e", 0.25, 0.25, 0], ["Ga", "2a", 0, 0, 0], ["Ga", "2c", 0, 0, 0.5], ["O", "4i", 0.2276, 0, 0.7138], ["O", "4i", 0.236, 0, 0.2144], ["O", "8j", 0.0091, 0.2236, 0.7611]], "relaxed_in": "r²SCAN", "starting_structure": "a calculated one from the Alexandria database"}, "ground_state": {"method": "r²SCAN", "program": "our DFT code", "energy_above_hull_meV_per_atom": 84, "magnetic_order": "antiferromagnetic"}, "notes_on_the_results": {"notes": ["The remaining notes are on the crystal's structure and ground state.", "The crystal's relaxation began in space group Imma with 14 atoms in the primitive cell, and didn't keep that symmetry."]}, "run_times": {"this_property": ["Our DFT code, r²SCAN single point with Bader charges (28 atoms, 288 k-points, spin-polarised): 94 s on 16 vCPUs (AMD EPYC)."]}}